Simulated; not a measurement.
{"formula": "AgSeO4", "space_group": "C2/c", "property": "Bader charges", "method": {"name": "r²SCAN, with Bader's analysis of the density", "program": "our DFT code", "known_error": "In our tests on over 100 crystals, our DFT code's and VASP's mean charges of an element differed by 0.01 e in the median, and by about 0.3 e at most, in perchlorates, where our DFT code's match a calculation with all the electrons."}, "notes": ["A Bader charge is not an oxidation state: in a salt it's usually smaller, and in an alloy it also counts how the atoms share the space.", "Our own script averages the atoms' charges, and gives any maximum of the density on a bond between two like atoms of a non-metal or metalloid to those atoms.", "The remaining notes are on the crystal's structure and ground state.", "r²SCAN can choose the wrong magnetic order, or give one to a crystal that really has none."], "caution": "The crystal's structure or ground state is in some doubt; see the notes after the results.", "structure": {"cell": {"a": 8.368, "b": 5.424, "c": 8.228, "beta": 95.35}, "sites": [["Ag", "4c", 0.25, 0.25, 0], ["Se", "4e", 0, 0.0831, 0.25], ["O", "8f", 0.0139, 0.2545, 0.0853], ["O", "8f", 0.1657, 0.0849, 0.7722]], "relaxed_in": "r²SCAN", "starting_structure": "a calculated one, made by putting other elements into a structure from the Materials Project or the Crystallography Open Database and relaxing it with the learned potential PET-OMat"}, "values": {"mean_charges_e": {"Ag": 1.13, "Se": 2.93, "O": -1.02}, "mean_basin_volumes_Å3": {"Ag": 18.4, "Se": 8.2, "O": 16.4}}, "ground_state": {"method": "r²SCAN", "program": "our DFT code", "energy_above_hull_meV_per_atom": 19, "magnetic_order": "ferromagnetic"}, "notes_on_the_results": {"notes": ["The remaining notes are on the crystal's structure and ground state.", "The crystal's relaxation moved far from the starting structure.", "Without a U, the gap in r²SCAN of a compound with moments on an open d shell can be several times too narrow."]}, "run_times": {"this_property": ["Our DFT code, r²SCAN single point with Bader charges (12 atoms, 240 k-points, spin-polarised): 18 s on 16 vCPUs (AMD EPYC)."]}}